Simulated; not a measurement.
{"formula": "Ca3GeO", "space_group": "Pm-3m", "property": "point defect", "of": {"defect": "interstitial Ge"}, "method": {"name": "HSE06 supercell at one k-point, with the atoms held where r²SCAN left them after a search in PBEsol, and corrected for its size", "program": "VASP 6.6.1, with our DFT code for the band gap and the permittivities, our DFT code for the step to the valence-band top, our DFT code for the search for higher spins, and pydefect 0.10.1 for the correction", "known_error": "This sort of defect wasn't checked systematically, but donors' levels deeper than 0.1 eV were 0.3 eV from measured ones on average, and anion vacancies' 0.5 eV. Any check of this hybrid's levels against measurement, here or in the notes, used r²SCAN's step from the supercell's highest filled level to the valence-band top. None was repeated with the hybrid's own step, which is used here. That step is calculated in our DFT code, and is taken to be the same in VASP."}, "notes": ["Charges from +4 to −2 were calculated, in a supercell of 50 atoms whose images lie 10.5 Å apart. There, at one mean-value k-point, away from Γ, VASP relaxed 40 defect structures with PBEsol, and then, with r²SCAN, the best at each charge that the defect held. A relaxation stops, often at its first step in the second functional, once it is predicted to gain under 4 meV more in the first or 8 meV in the second, and that gain is counted. One that runs out of steps may have up to 50 meV left. The size correction (after Kumagai and Oba) uses a static permittivity of 31, from our DFT code's perturbation theory with r²SCAN. That functional gives this crystal a direct gap of only 0.24 eV, so the permittivity is a rough one, from a coarse k-mesh that avoids the points of high symmetry.", "The remaining notes are on the crystal's structure and ground state.", "A measured crystal that otherwise matches it is reported with a distortion to a lower symmetry, which the calculated one lacks."], "caution": "Some of these results are doubtful; see the notes after them.", "values": {"host_band_gap_eV": 0.49, "stable_charges": [0, -1, -2], "further_charges_may_be_stable": true, "transition_levels": [{"charges": "0/-1", "above_valence_band_eV": null, "below_conduction_band_eV": null}, {"charges": "-1/-2", "above_valence_band_eV": 0.1, "below_conduction_band_eV": 0.39}]}, "structure": {"cell": {"a": 4.705}, "sites": [["Ca", "3c", 0, 0.5, 0.5], ["Ge", "1a", 0, 0, 0], ["O", "1b", 0.5, 0.5, 0.5]], "relaxed_in": "r²SCAN", "starting_structure": "a calculated one from the Materials Project"}, "ground_state": {"method": "r²SCAN", "program": "our DFT code", "energy_above_hull_meV_per_atom": 0, "magnetic_order": "none"}, "notes_on_the_results": {"notes": ["VASP then ran HSE06 on five of the defect's structures and on the perfect cell, with the atoms held. Those are the states that were stable in r²SCAN or might become so, and the hybrid hasn't tested any other charge. The valence-band top is the perfect cell's highest level, moved by HSE06's own step from its k-point to the true top, and the gap of 0.5 eV is HSE06's by our DFT code. The step from the perfect cell's highest filled level to the valence-band top is 0.68 eV, by two HSE06 runs in our DFT code on r²SCAN's structures: the perfect supercell at its one k-point, and the crystal's own cell on a k-mesh. Having only one k-point shifts that level, usually downwards through the exact exchange, and counting the step from it cancels that error.", "As the Fermi level rises through the gap, the defect's charge goes from 0 to −1, then −2. (0/−1) isn't settled: at a charge of 0, a further hole may well be held like the one before it, but this method can't show by how much. (−1/−2) lies 0.10 eV above the valence-band top and 0.39 eV below the conduction-band bottom. It isn't known whether the defect can turn positive.", "Counting from the valence-band top, the study from r²SCAN's energies, in the same gap, has (0/−1) not settled; (−1/−2) at 0.10 eV.", "At a charge of −1, with one unpaired electron and 51% of the atoms' spin on two Ge, it has 1 Ge at 2.37 Å and 2 Ca at 2.82 to 2.87 Å, and one Ge atom has moved 1.2 Å away from it. At a charge of −2, it has 1 Ge at 2.38 Å and 4 Ca at 2.84 to 2.87 Å, and one Ge atom has moved 1.2 Å away from it.", "Where a closed shell's last filled and first empty orbitals lay close in energy and were at least partly localised, our DFT code relaxed it in r²SCAN both without spin and as a triplet. For the charge of 0, where they lay 0.46 eV apart, the triplet was then relaxed in VASP too, and there it lies 0.03 eV higher than the closed shell. So the spin at 0 is unsure in r²SCAN. Our DFT code then ran HSE06 on both spins, each held at its own structure in r²SCAN. In HSE06 the triplet at 0 is 0.07 eV higher than the closed shell. That is too near for HSE06 to settle the spin. No state with opposed spins and no net moment was sought.", "These further numbers aren't settled. By HSE06's own states, at +1, 0, −1 and −2, (0/−1) lies 0.02 eV inside the valence band.", "Each charge's spin was chosen in PBEsol, unless a triplet was run as above, and at a k-point that splits degenerate levels, so a higher one may be the true one. Only its likeliest places were calculated, so a lower one may have been missed. Only the nearest neighbours are listed, so longer bonds may be left out.", "Another form of this crystal is 2 meV per atom lower, so this one may be unstable to a distortion that this supercell can't hold.", "The remaining notes are on the crystal's structure and ground state.", "In r²SCAN, a gap as narrow as this crystal's is often half the real one, or less."]}, "run_times": {"this_property": ["Our DFT code, r²SCAN single point (5 atoms, 5×5×5 k-mesh): 4 s on 4 vCPUs (AMD EPYC).", "Our DFT code, HSE06 single point (5 atoms, 128 k-points): 9 s on 16 vCPUs (AMD EPYC).", "Our DFT code, HSE06 single point with band energies (5 atoms, 128 k-points, bands at 2 k-points): 20 s on 16 vCPUs (AMD EPYC).", "Our DFT code, r²SCAN single point with band energies (5 atoms, 256 k-points, bands at 4 k-points): 6 s on 4 vCPUs (AMD EPYC).", "Our DFT code, r²SCAN DFPT permittivity and Born charges with their ground state (5 atoms, 5×5×5 k-mesh): 36 s on 4 vCPUs (AMD EPYC).", "Our DFT code, r²SCAN DFPT Γ-point phonons with their ground state (5 atoms, 5×5×5 k-mesh): 2.2 min on 4 vCPUs (AMD EPYC).", "pydefect, finite-size charge corrections, 43 runs: 2 to 3 s each on 4 vCPUs (AMD EPYC), summing to 92 s.", "Our DFT code, r²SCAN relaxation of a supercell's atoms, to compare its spins, 2 runs (51 atoms, 1 k-point): 91 s (2 steps) and 7.3 min (spin-polarised, 6 steps) on 4 vCPUs (Intel Xeon).", "Our DFT code, HSE06 single point of a supercell, to compare its spins, 2 runs (51 atoms, 1 k-point): 4.9 min and 9.6 min (spin-polarised) on 4 vCPUs (Intel Xeon).", "Our DFT code, HSE06 single point of the perfect supercell for the step to the valence-band top (50 atoms, 1 k-point): 27 s on 16 vCPUs (Intel Xeon).", "Our DFT code, HSE06 single point with band edges for the step to the valence-band top (5 atoms, 216 k-points): 9 s on 16 vCPUs (Intel Xeon).", "Its runs, timed or not, include those on the perfect crystal, and the semilocal search for the defect's structures."]}}